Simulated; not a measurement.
{"formula": "CuMnPdO4", "space_group": "Imma", "property": "relaxed structure and formation energy", "method": {"name": "r²SCAN+U (U = 3 eV on Cu and 1.7 eV on Mn)", "program": "dft", "known_error": "On oxides, oxysalts and halides of mono- and divalent Cu in our tests, each left out of the fit of its elements' energies, it missed measured formation enthalpies by 0.02 eV per atom on average. Its competing phases and elements may have used one too. Put on one zero, their energies agreed within 0.13 meV per atom in nine of ten, but about one magnetic run in fifty ended in another state."}, "notes": ["A learned potential took the relaxation's first steps, and DFT finished it. No distortion of lower symmetry was looked for, except any that an order of spins or orbitals brings, so the crystal may be unstable against one.", "The hull is built from a list of measured and predicted phases of these elements, in the same method. Most of those were relaxed by a learned potential and then loosely by DFT, which in a few left the potential's cell as it was.", "The energies of the metals with a U, and of O₂, F₂ and Cl₂, each have a shift that is fitted to measured formation enthalpies.", "A label such as O1 counts that element's sites, in the structure's order.", "Our list of phases has no other structure of this formula, so none was compared.", "In our tests on oxides, the gap in r²SCAN with a U missed measured ones by 0.5 eV on average, and was about as often too wide as too narrow.", "r²SCAN+U can choose the wrong magnetic order, or give one to a crystal that really has none."], "caution": "Some of these results are doubtful; see the notes after them.", "values": {"formation_energy_eV_per_atom": -1.126, "energy_above_hull_meV_per_atom": 103, "band_gap_eV": 0.32, "gap_is_direct": false, "least_direct_gap_eV": 0.73, "density_g_per_cm3": 6.2, "volume_Å3_per_atom": 11.05, "magnetic_order": "antiferromagnetic", "kind_of_order_is_decided_in_this_method": true, "net_moment_μB_per_formula_unit": 0.0, "dimensions_of_bonding": 3, "is_polar": false, "nearest_neighbours_Å": {"Mn–O": 1.96, "Cu–O": 1.99, "Pd–O": 2.02}, "neighbours": {"Cu": "4 O (2 at 1.99 and 2 at 2.06 Å) [CuO₄ tetrahedron, angles 102 to 112°]", "Mn": "6 O (4 at 1.96 and 2 at 2.20 Å) [MnO₆ octahedron, uneven bonds, angles 83 to 97°]", "Pd": "6 O (4 at 2.02 and 2 at 2.04 Å) [PdO₆ octahedron, angles 84 to 96°]", "O1": "2 Mn at 1.96 Å, 1 Pd at 2.04 Å and 1 Cu at 2.06 Å", "O2": "1 Cu at 1.99 Å, 2 Pd at 2.02 Å and 1 Mn at 2.20 Å"}, "shortest_distances_of_other_pairs_Å": {"Mn–Mn": 2.9, "Pd–Pd": 3.02, "Mn–Pd": 3.04, "Cu–Cu": 3.48, "Cu–Mn": 3.48, "Cu–Pd": 3.5}, "lowest_mixture_of_other_formulas": [{"formula": "CuPdO2", "space_group": "Pmna", "share_of_atoms": 0.571, "formation_energy_eV_per_atom": -0.774, "structure_is_from": "the Materials Project"}, {"formula": "MnO2", "space_group": "P4_2/mnm", "share_of_atoms": 0.429, "formation_energy_eV_per_atom": -1.836, "structure_is_from": "the Materials Project"}], "energy_above_that_mixture_meV_per_atom": 103}, "structure": {"cell": {"a": 5.797, "b": 6.034, "c": 8.843}, "sites": [["Cu", "4e", 0, 0.25, 0.641], ["Mn", "4c", 0.25, 0.25, 0.25], ["Pd", "4a", 0, 0, 0], ["O", "8h", 0, 0.0328, 0.2295], ["O", "8i", 0.2329, 0.25, 1.0012]], "relaxed_in": "r²SCAN+U (U = 3 eV on Cu and 1.7 eV on Mn)", "before_relaxation": {"source": "a calculated one from the Alexandria database", "space_group": "Imma", "cell": {"a": 5.93, "b": 6.097, "c": 8.866}, "sites": [["Cu", "4e", 0, 0.25, 0.6375], ["Mn", "4c", 0.25, 0.25, 0.25], ["Pd", "4a", 0, 0, 0], ["O", "8h", 0, 0.0282, 0.2343], ["O", "8i", 0.2366, 0.25, 0.9996]]}}, "notes_on_the_results": {"notes": ["Through its 4 O, Cu shares corners with 6 Mn and 6 Pd. Through its 6 O, Mn shares edges with 2 Mn and 4 Pd, and corners with 6 Cu. Through its 6 O, Pd shares edges with 4 Mn and 2 Pd, and corners with 6 Cu.", "The formation energy is relative to Cu's fitted energy, Mn's fitted energy, fcc Pd (ferromagnetic in r²SCAN, unlike the real metal; the moments lower that metal by about 10 meV per Pd atom) and O₂'s fitted energy.", "Occupations of the d shells' natural orbitals, out of 1 for each spin, with U = 3 eV on Cu and 1.7 eV on Mn: Cu, 0.99, 0.98, 0.97, 0.96, 0.95 in both spins; Mn, majority 1.00, 0.99 × 2, 0.98, 0.51 and minority 0.24, 0.15, 0.09, 0.06, 0.05.", "The electrons with a U may settle in several states, and this is the lowest that a search found in this cell.", "The band gap is indirect, from a point near k = (0.16, 0, 0.1) to the zone-boundary point k = (0, 0, 1). The least direct gap lies at a point near k = (0.46, 0.41, 0.06). Here k is in the reciprocal axes of the conventional cell."]}, "run_times": {"relaxation_and_ground_state": ["The learned potential PET-OMat, first guess at the structure, which DFT may not use (14 atoms): 13 s on 4 vCPUs (AMD EPYC).", "r²SCAN+U single point, 9 runs (14 atoms, spin-polarised): from 11 s (45 k-points, light settings) to 26 s (6×6×6 k-mesh, light settings) on 4 vCPUs (AMD EPYC), summing to 3.0 min.", "r²SCAN+U single point, 11 runs (spin-polarised): from 11 s (14 atoms, 180 k-points, light settings) to 36 s (28 atoms, 108 k-points, light settings) on 16 vCPUs (AMD EPYC), summing to 4.0 min.", "r²SCAN+U search for the lowest filling of the orbitals, 2 runs (14 atoms, 16 k-points, spin-polarised, light settings): 10 to 26 s each on 4 vCPUs (AMD EPYC).", "r²SCAN+U relaxation, 2 runs (14 atoms, 245 k-points, spin-polarised): 23 s (6 steps) and 28 s (7 steps) on 16 vCPUs (AMD EPYC).", "r²SCAN+U single point with band energies, 3 runs (14 atoms, 245 k-points, spin-polarised): from 18 s (bands at 48 k-points) to 35 s (bands at 242 k-points) on 16 vCPUs (AMD EPYC), summing to 76 s.", "Together these used 1.9 vCPU-hours."]}}